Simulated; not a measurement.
{"formula": "HfTiO4", "space_group": "P2_12_12", "property": "lattice thermal conductivity", "of": {"temperature_K": 600}, "method": {"name": "the phonons' Boltzmann equation with three-phonon, four-phonon and isotope scattering, and wave-like tunnelling between branches, on forces from r²SCAN", "program": "The DFT code, phono3py 4.13 and FourPhonon 1.3, with our own scripts for the force constants", "known_error": "In our test of r²SCAN near 300 K on 7 crystals with such strongly damped phonons, it was typically a factor of 1.4 from the measured value, and mostly too low."}, "notes": ["Hf and Ti are ordered here on sites with like surroundings, over which a real sample may mix them at random. The conductivity is the ordered model's. Scattering by disorder is left out, so the disordered alloy's may be several times lower, above all where it mixes unlike masses.", "The conductivity is a mean over directions, for the perfect lattice as it is at 0 K, whether or not that survives to this temperature.", "The force constants were fitted to the forces in 118 randomly displaced supercells, with Born charges found by perturbation theory with r²SCAN.", "The strongest bonds set the cubic forces' share, which says little of a loosely held atom.", "The carriers' medians are weighted by the heat that each mode carries, and that of the free path needn't be the product of the other two. These medians follow whichever modes still carry the heat, so more scattering can raise them.", "Branches are counted from the lowest at each wavevector.", "The phonons' mesh has 729 wavevectors, and a listed mode's share of the heat is that of all its equivalent wavevectors together. The modes nearest Γ also stand for the longer waves that the mesh misses, so their shares, and those of the lowest frequencies, depend on the mesh.", "Tunnelling between branches is in the conductivity, and is left out of the shares of the heat and of the medians.", "The grains' walls are taken to scatter every phonon. The values by axis within one grain have the bulk crystal's tunnelling.", "Wavevectors q are in the reciprocal axes of the conventional cell.", "The values leave out spin–orbit coupling.", "The remaining notes are on the crystal's structure and ground state.", "In a wide-gap oxide of Ti, V, Nb, Ta, Mo or W, the gap in r²SCAN is typically 0 to 15% below the measured edge of absorption, by our tests."], "caution": "Some of these results are doubtful; see the notes after them.", "values": {"conductivity_W_per_m_K": 2.8, "conductivity_by_axis_W_per_m_K": {"a": 2.8, "b": 3.6, "c": 2.0}, "isotopically_pure_conductivity_W_per_m_K": 2.8, "conductivity_in_100_nm_grains_W_per_m_K": 2.4, "conductivity_by_axis_within_one_100_nm_grain_W_per_m_K": {"a": 2.5, "b": 3.1, "c": 1.7}, "frequency_below_which_heat_is_carried_in_100_nm_grains_cm-1": {"50%": 73, "90%": 336}, "percent_of_heat_by_the_lowest_three_branches_in_100_nm_grains": 66, "lattice_thermal_diffusivity_mm2_per_s": 0.82, "isochoric_heat_capacity_MJ_per_m3_K": 3.41, "heat_carriers": {"median_free_path_nm": 14, "median_speed_km_per_s": 2.9, "median_lifetime_ps": 3.7, "percent_of_heat_capacity_that_carries_half_the_heat": 0.54}, "frequency_below_which_heat_is_carried_cm-1": {"50%": 63, "90%": 283}, "percent_of_heat_by_frequency_cm-1": {"0 to 50": 35, "50 to 100": 36, "100 to 150": 9, "150 to 200": 7, "200 to 250": 2, "250 to 300": 3, "300 to 350": 2, "350 to 400": 2, "400 to 450": 1, "450 to 500": 1, "over 500": 4}, "percent_of_heat_by_branch": {"1": 31, "2": 21, "3": 20, "4": 2, "5": 3, "6": 3, "7 to 36": 19}, "modes_that_carry_the_most_heat": [{"branch": 1, "at": "q = (1/9, 1/9, 1/9)", "equivalent_wavevectors": 8, "frequency_cm-1": 38, "speed_km_per_s": 2.9, "lifetime_ps": 16, "percent_of_heat": 3.4}, {"branch": 3, "at": "q = (0, 0, 1/9)", "equivalent_wavevectors": 2, "frequency_cm-1": 42, "speed_km_per_s": 6.3, "lifetime_ps": 12, "percent_of_heat": 3.2}, {"branch": 1, "at": "q = (0, 1/9, 0)", "equivalent_wavevectors": 2, "frequency_cm-1": 26, "speed_km_per_s": 3.5, "lifetime_ps": 30, "percent_of_heat": 3.1}, {"branch": 1, "at": "q = (1/9, 1/9, 0)", "equivalent_wavevectors": 4, "frequency_cm-1": 34, "speed_km_per_s": 2.8, "lifetime_ps": 25, "percent_of_heat": 2.8}, {"branch": 1, "at": "q = (1/9, 0, 1/9)", "equivalent_wavevectors": 4, "frequency_cm-1": 29, "speed_km_per_s": 2.9, "lifetime_ps": 23, "percent_of_heat": 2.8}, {"branch": 3, "at": "q = (1/9, 0, 0)", "equivalent_wavevectors": 2, "frequency_cm-1": 50, "speed_km_per_s": 5.9, "lifetime_ps": 7.7, "percent_of_heat": 2.4}, {"branch": 1, "at": "q = (0, 1/9, 1/9)", "equivalent_wavevectors": 4, "frequency_cm-1": 34, "speed_km_per_s": 3.4, "lifetime_ps": 13, "percent_of_heat": 2.0}, {"branch": 2, "at": "q = (1/9, 1/9, 1/9)", "equivalent_wavevectors": 8, "frequency_cm-1": 45, "speed_km_per_s": 3.2, "lifetime_ps": 7.9, "percent_of_heat": 2.0}], "heat_capacity_weighted_anharmonic_linewidth_percent_of_frequency": 7.6, "cubic_forces_at_classical_thermal_displacements_percent_of_harmonic": 20, "four_phonon_percent_of_heat_carrying_phonons_scattering": 14, "tunnelling_percent_of_conductivity": 31}, "structure": {"cell": {"a": 4.707, "b": 5.083, "c": 5.635}, "sites": [["Hf", "2a", 0, 0, 0.0805], ["Ti", "2b", 0, 0.5, 0.4276], ["O", "4c", 0.2192, 0.3393, 0.147], ["O", "4c", 0.2358, 0.8246, 0.3748]], "relaxed_in": "r²SCAN", "starting_structure": "a calculated one from the Materials Project"}, "ground_state": {"method": "r²SCAN", "program": "dft", "energy_above_hull_meV_per_atom": 44, "magnetic_order": "none"}, "notes_on_the_results": {"notes": ["The conductivity would be 11% higher without four-phonon scattering, and unchanged in the relaxation-time approximation.", "Our own correction for the longest sound waves, which phono3py's mesh samples poorly, gives 11% of the conductivity.", "Tunnelling isn't calculated again for the mean values without four-phonon scattering, with one isotope of each element and in grains, but is held at 0.86 W/(m K).", "By the fitted force constants, the lowest optical mode at Γ is 111 cm⁻¹, moving the atoms mostly along a, with 72% of its kinetic energy on Ti and 25% on Hf; and the lowest mode of the waves that double the cell, at q = (0, 0, 1/2), is 69 cm⁻¹, with 61% of its kinetic energy on Hf and 33% on Ti.", "At 600 K its phonons are strongly damped. Heat then also shifts their frequencies, which is left out, and can change the value by a third or more.", "A separate calculation of its harmonic spectrum, by frozen waves, found no imaginary mode at its own wavevectors.", "The remaining notes are on the crystal's structure and ground state.", "Another structure of this formula, one from the Materials Project in space group P1, lies 15 meV per atom below the crystal."]}, "run_times": {"this_property": ["Drawing of randomly displaced supercells: 1 s on 4 vCPUs (AMD EPYC).", "r²SCAN single point, 122 runs: from 8 s (48 atoms, 4 k-points) to 55 s (60 atoms, 2×2×2 k-mesh) on 4 vCPUs, summing to 49 min.", "r²SCAN DFPT permittivity and Born charges with their ground state (12 atoms, 72 k-points, further k-points of its own for the field's response): 23 s on 4 vCPUs (Intel Xeon Platinum 8375C).", "phono3py and FourPhonon, phonon Boltzmann transport with three-phonon scattering and randomly sampled four-phonon processes, after a fit of force constants to given forces (12 atoms, 729 three-phonon q-points): 3.9 min on 16 vCPUs (Intel Xeon).", "Together these used 4.3 vCPU-hours."]}}